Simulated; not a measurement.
{"material": "amorphous Ta₆₃Hf₃₇ oxide", "nominal_atomic_percent": {"Hf": 11.16, "O": 69.83, "Ta": 19.0}, "how_its_cells_were_made": "The learned potential PET-MAD-S 1.6 cooled 6 melts of about 98 atoms (starting temperature 4500 K) at 98 to 99 K/ps, with its pressure corrected to DFT's, to 45% of their starting temperature, and then to 300 K in a few ps. VASP, in r²SCAN+rVV10 without spin, then relaxed each glass's atoms and volume at 0 K. Springs kept the hot anions from pairing. So fast a quench leaves more disorder than a real glass has, and the composition may really crystallise or unmix.", "cell": "Number 5 of 6. One cell's values scatter about the glass's.", "atoms_in_the_cell": {"Hf": 11, "O": 67, "Ta": 18}, "structure": {"method": "A learned potential's quench, last relaxed in r²SCAN+rVV10 by our DFT code.", "cubic_cell_side_angstrom": 10.812, "positions_angstrom": {"Hf": [[2.82, 2.4, 9.81], [8.96, 10.51, 2.15], [5.49, 1.53, 7.41], [6.06, 0.31, 10.24], [8.92, 5.2, 5.73], [7.64, 7.05, 2.57], [7.33, 8.14, 10.4], [8.76, 2.67, 8.52], [10.31, 10.18, 5.36], [2.66, 9.03, 9.71], [10.79, 7.34, 3.88]], "O": [[10.58, 10.01, 0.88], [3.36, 8.67, 7.59], [8.27, 3.6, 10.42], [7.21, 1.73, 6.27], [3.01, 1.21, 6.25], [2.17, 0.21, 10.49], [0.04, 7.13, 1.93], [8.86, 6.57, 4.08], [10.3, 3.93, 9.13], [8.73, 6.6, 7.16], [7.85, 4.24, 7.53], [8.57, 5.4, 1.37], [9.02, 9.76, 6.84], [6.46, 7.77, 6.84], [8.97, 0.53, 4.29], [2.04, 6.98, 4.13], [3.13, 6.91, 9.5], [1.42, 4.41, 3.34], [8.02, 6.14, 9.69], [3.77, 5.09, 4.57], [6.05, 3.61, 1.43], [4.51, 9.83, 9.49], [3.26, 5.97, 2.0], [6.92, 5.5, 5.61], [5.88, 7.31, 9.12], [8.62, 8.29, 1.27], [10.19, 1.32, 1.95], [0.62, 4.68, 0.81], [0.03, 5.65, 5.27], [2.25, 6.17, 6.65], [9.57, 0.82, 9.16], [0.85, 0.91, 4.9], [8.78, 3.54, 4.53], [2.7, 9.58, 4.89], [6.9, 1.12, 3.01], [2.99, 3.97, 8.42], [4.55, 0.67, 3.68], [4.18, 7.57, 5.26], [1.38, 1.96, 8.59], [6.95, 1.61, 8.86], [1.84, 8.35, 0.57], [7.17, 9.2, 3.1], [5.02, 5.55, 7.32], [3.48, 4.24, 10.8], [5.82, 4.74, 9.56], [4.52, 1.58, 9.23], [9.19, 8.73, 9.74], [0.74, 9.05, 9.13], [4.35, 8.82, 2.77], [5.09, 0.93, 1.2], [3.54, 3.05, 2.6], [7.65, 0.14, 0.72], [10.09, 9.2, 3.57], [10.01, 2.37, 6.86], [6.45, 6.62, 0.9], [1.64, 3.41, 5.99], [5.4, 10.48, 6.78], [1.77, 2.48, 0.79], [6.9, 9.66, 8.99], [0.55, 8.37, 5.69], [2.06, 0.32, 2.65], [0.53, 10.68, 7.15], [4.83, 3.11, 6.48], [10.63, 6.6, 10.0], [5.88, 9.25, 0.69], [5.82, 6.46, 3.39], [6.03, 3.22, 4.19]], "Ta": [[5.71, 10.11, 2.36], [3.98, 5.33, 9.13], [5.43, 8.94, 7.84], [6.94, 4.83, 0.29], [5.28, 4.64, 5.59], [1.81, 4.99, 5.13], [9.93, 9.98, 8.47], [5.25, 2.36, 2.61], [1.04, 0.74, 1.21], [7.05, 6.13, 7.87], [2.47, 7.95, 6.06], [9.9, 4.99, 10.58], [2.3, 4.35, 1.66], [2.78, 0.49, 4.52], [10.8, 8.13, 0.32], [0.99, 1.77, 6.82], [7.79, 2.0, 4.56], [4.06, 7.05, 3.4]]}}, "density": {"method": "The volume that VASP's r²SCAN+rVV10 gave after the learned potential's quench.", "known_error": "It was 4% from the measured density (root mean square) in 45 oxide glasses and dense films.", "g_per_cm3": 8.27}, "thermal_conductivity": {"method": "Calculated by the harmonic theory of Allen and Feldman, in r²SCAN+rVV10 without spin, by our plane-wave PAW DFT code. That relaxed the cell's atoms again at its volume, to 0.003 eV/Å, and found its force constants by perturbation theory, at 500 eV and Γ. They were interpolated to 4×4×4 wavevectors, with the long-ranged forces of the Born charges. A mode's diffusivity sums its couplings to the others by the heat flux, and we gave that sum's delta function a Gaussian's standard deviation of 1.2 meV, which is four spacings of the lower half of the modes. The modes have Bose–Einstein statistics, and the structure is frozen at every temperature. Anharmonicity, the long free paths of sound waves, any electrons' heat and a film's interfaces are left out.", "known_error": "It usually reads low, and it failed its check on films. For about 55 bulk oxide glasses at room temperature, it gave a median 0.8 of the measured value, and 0.65 to 1.1 for eight in ten. About a quarter of those were measured as diffusivities, which we multiplied by our own heat capacities. For 19 oxide and nitride films the median was 0.8 too, but that range was 0.5 to 1.6, and it predicted the changes between one laboratory's films no better than assuming none. In–Zn and In–Ga–Zn oxides read 0.45 to 0.75, and no oxide of Hf or Zr could be checked. Other temperatures are nearly unchecked, and the cold values can be much lower still, as Si₃N₄'s was at 100 K.", "at_300_k_w_per_m_k": 0.729, "along_x_y_and_z_at_300_k_w_per_m_k": [0.722, 0.731, 0.733], "by_temperature_w_per_m_k": {"100 K": 0.372, "150 K": 0.502, "200 K": 0.6, "250 K": 0.674, "300 K": 0.729, "400 K": 0.801, "500 K": 0.844, "600 K": 0.87}}, "dielectric_response": {"method": "Perturbation theory in r²SCAN+rVV10 by our DFT code, on a shifted 2×2×2 mesh, with the ions' part from the harmonic modes at Γ. One soft mode can dominate that part in a cell.", "known_error": "These weren't themselves checked against measurements. In 356 oxide cells both constants were a median 2% above those of a method in VASP, whose static constant erred by about 25% against measured oxides. That one was 1.6 to 1.8 times too high for five of nine films with much La or Zr, and only 0.4 to 0.6 of the four highest measured constants, those of Nb₂O₅, SrTa₂O₆, LaLuO₃ and a bismuth borate.", "electronic_dielectric_constant": 4.33, "static_dielectric_constant": 21.3, "mean_born_charges_e": {"Hf": 5.23, "O": -2.46, "Ta": 5.96}}, "run_times": ["r²SCAN+rVV10 relaxation, perturbation theory with a field and Allen–Feldman sums in our DFT code (96 atoms): 586 s on 16 vCPUs (AMD EPYC)."]}